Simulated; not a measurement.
{"formula": "Ta4AlC2As", "space_group": "P-6m2", "property": "optical response and colour of a metal", "method": {"name": "r²SCAN", "program": "dft", "known_error": "In our tests on 21 metals, its reflectance near 633 nm missed the measured one by 4 percentage points in the median, but by 19 to 28 in copper, TiN and AuAl₂, and in an earlier test by 38 in VN."}, "notes": ["The spectrum is that of independent particles, without local fields or spin–orbit coupling. The free electrons' damping isn't calculated, but taken as 0.1 eV. The transitions between bands are smeared by 0.1 eV, and their lifetimes, which would smooth peaks and dips, are left out.", "A reflectance is a flat surface's at normal incidence, and the colour is that of its mirror reflection in daylight. They and ε are means over polarisations. The film is free-standing and has that mean ε, and the sunlight is AM1.5G. The sphere is far smaller than the wavelength, and a value for a range is a mean over photon energy.", "The lowest plasmon is taken as the first energy at which ε₁ rises through zero with an ε₂ under 2, or under 5 if that zero is sharp. The strongest peak of energy loss can lie far higher. Over 8 eV ε₁ often grazes zero, so the plasmon can be many eV wide, and another zero could have counted. Its energy hasn't been tested against measurement."], "values": {"unscreened_plasma_energy_of_free_electrons_eV": 4.59, "least_unscreened_plasma_energy_over_polarisations_eV": 2.19, "polarisation_of_plasmon_and_onset": "across c", "lowest_plasmon_eV": 21.83, "interband_onset_eV": null, "reflectance_percent": {"450 nm": 47, "550 nm": 48, "633 nm": 50, "650 nm": 50}, "permittivity_at_633_nm": {"ε1": 4.8, "ε2": 20}, "interband_ε2": {"0.5 eV": 20, "0.75 eV": 40, "1 eV": 34, "1.25 eV": 28, "1.5 eV": 26, "2 eV": 20, "3 eV": 18, "5 eV": 10}, "colour_CIELAB": {"L*": 75, "a*": 1, "b*": 1, "C*": 1}, "sunlight_absorbed_by_an_opaque_piece_percent": 44, "daylight_through_a_10_nm_film_percent": 23, "width_of_hyperbolic_range_eV": 0.21, "absorption_of_a_small_sphere_in_water_um2_per_um3": {"400 to 700 nm": 12, "700 to 1350 nm": 5.3}, "mean_interband_ε2_from_800_to_2500_nm": 31}, "structure": {"cell": {"a": 3.211, "c": 12.802}, "sites": [["Ta", "2g", 0, 0, 0.3532], ["Ta", "2h", "1/3", "2/3", 0.1694], ["Al", "1a", 0, 0, 0], ["C", "2i", "2/3", "1/3", 0.2603], ["As", "1d", "1/3", "2/3", 0.5]], "relaxed_in": "r²SCAN", "starting_structure": "a calculated one from the Open Quantum Materials Database"}, "ground_state": {"method": "r²SCAN", "program": "dft", "energy_above_hull_meV_per_atom": 92, "magnetic_order": "none"}, "notes_on_the_results": {"notes": ["The free electrons' plasma energy is 4.59 eV (5.4 across c and 2.2 along c). The plasmon is given for light polarised across c, where the crystal conducts best. That polarisation's ε₁ first rises through zero at 0.92 eV, but with an ε₂ of 26 that is too damped to count as a plasmon. The lowest zero that is sharp, or has little loss, is the plasmon at 21.83 eV.", "Up to 8 eV, the mean ε₂ of the transitions between bands has a local peak of 42 at 0.8 eV. For light polarised across c, the ε₂ of the transitions between bands is already over 1 at 0.3 eV, the lowest energy that is looked at, so no onset is given. A clear window, in which it stays under 1 just above the plasmon, is looked for only where the plasmon lies under 5 eV.", "At 633 nm, depending on the polarisation, it reflects 47% across c and 55% along c, a contrast of 8 points.", "The absorption of a small sphere of it in water has no strong, clear peak between 0.5 and 5 eV, but rises to 48 μm² per μm³ by 5 eV. The sphere's plasmon needs ε₁ near −3.5 and a small ε₂.", "From 0.44 eV to 0.65 eV the crystal is hyperbolic: ε₁ is negative for one polarisation and positive for another, and in both larger in size than ε₂. The loss matters least at 0.56 eV, where ε is −65 + 25i across c and 67 + 43i along c. Its lower end is set by the positive ε₁, and just beyond it ε is 40 + 42i along c. Its upper end is set by the positive ε₁, and just beyond it ε is 73 + 75i along c."]}, "run_times": {"this_property": ["r²SCAN single point with independent-particle optics (8 atoms, 784 k-points, 97 bands, k·p interpolation between the k-points): 89 s on 4 vCPUs (AMD EPYC)."]}}